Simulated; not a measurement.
{"formula": "La2NiMnO6", "space_group": "C2/m", "property": "band gap and magnetic moments under pressure", "method": {"name": "r²SCAN+U (U = 2.4 eV on Ni and 1.7 eV on Mn), from cells of slightly less and more volume with the shape and atoms relaxed, at 0 K", "program": "dft", "known_error": "In our tests of r²SCAN on nine mostly stiff crystals without moments, the gap's dE/d ln V was on average 1.0 eV from the measured one and its dE/dP 7 meV per GPa, though a soft crystal's error per GPa can be many times that, and those tests say nothing of a magnet's slopes."}, "notes": ["The remaining notes are on the crystal's structure and ground state.", "In our tests on oxides, the gap in r²SCAN with a U missed measured ones by 0.5 eV on average, and was about as often too wide as too narrow.", "r²SCAN+U can choose the wrong magnetic order, or give one to a crystal that really has none."], "caution": "Some of these results are doubtful; see the notes after them.", "structure": {"cell": {"a": 9.476, "b": 5.45, "c": 5.533, "beta": 125.46}, "sites": [["La", "4i", 0.2501, 0, 0.745], ["Ni", "2a", 0, 0, 0], ["Mn", "2d", 0, 0.5, 0.5], ["O", "4i", 0.2585, 0, 0.1876], ["O", "8j", 0.0386, 0.2564, 0.298]], "relaxed_in": "r²SCAN+U (U = 2.4 eV on Ni and 1.7 eV on Mn)", "starting_structure": "a calculated one from the Open Quantum Materials Database"}, "values": {"gap_slope_with_pressure_meV_per_GPa": 9.5, "gap_slope_with_log_volume_eV": -1.68, "least_direct_gap_slope_with_log_volume_eV": -2.06, "log_moment_slope_with_log_volume": 0.22, "hydrostatic_bulk_modulus_GPa": 177}, "ground_state": {"method": "r²SCAN+U", "program": "dft", "energy_above_hull_meV_per_atom": 0, "band_gap_eV": 1.73, "magnetic_order": "ferromagnetic"}, "notes_on_the_results": {"notes": ["With 2% less and more volume (steps of 0.02 in ln V), and the shape and atoms relaxed, in the same magnetic order, the pressure changes by +3.71 and −3.37 GPa, which is a bulk modulus of 177 GPa. Each 1% of volume changes a by 0.33%, b by 0.34% and c by 0.29%, and the angles too.", "The r²SCAN+U gap changes by +34 meV when squeezed and by −33 meV when stretched, so dE/d ln V is −1.68 eV and dE/dP is 9.5 meV per GPa.", "The least direct gap changes by +41 meV when squeezed and by −42 meV when stretched, so its dE/d ln V is −2.06 eV and its dE/dP is 11.7 meV per GPa.", "The integral of the spin density's size, which is 0.54 μB per atom, changes by −0.42% when squeezed and by +0.46% when stretched, so d ln m/d ln V is 0.22. The net moment doesn't change.", "Its elastic constants didn't settle whether the structure is mechanically stable, and these results are for it with its symmetry kept."]}, "run_times": {"this_property": ["r²SCAN+U relaxation in a fixed cell, 7 runs (10 atoms, 7×7×7 k-mesh, spin-polarised): from 21 s (3 steps) to 44 s (4 steps) on 16 vCPUs (Intel Xeon), summing to 3.4 min.", "r²SCAN+U single point with band energies, 3 runs (10 atoms, 7×7×7 k-mesh, spin-polarised): from 11 s (bands at 83 k-points) to 18 s (bands at 70 k-points) on 16 vCPUs (Intel Xeon), summing to 44 s.", "Together these used 66 vCPU-minutes."]}}